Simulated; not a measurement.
{"formula": "Ni2HfGa", "space_group": "Fm-3m", "property": "relaxed structure and ground state", "method": {"name": "revPBE", "program": "dft", "in_general": "The crystal is relaxed with density functional theory in a plane-wave PAW code, using revPBE, a GGA functional, with spin. DFT starts from a learned potential's guess (PET-MAD or PET-OMat) where that lies near the starting structure, and from the starting structure too where the guess goes far. A few collinear magnetic orders are tried wherever a moment survives, and the relaxation keeps the starting symmetry unless such an order lowers it. All this is at 0 K, for perfectly ordered crystals, without zero-point energy, spin–orbit coupling, a Hubbard U or long-range dispersion forces."}, "values": {"volume_Å3_per_atom": 14.37, "density_g_per_cm3": 10.56, "formation_energy_eV_per_atom": -0.528, "band_gap_eV": 0.0, "magnetic_order": "none"}, "structure": {"cell": {"a": 6.126}, "sites": [["Ni", "8c", 0.25, 0.25, 0.25], ["Hf", "4a", 0, 0, 0], ["Ga", "4b", 0.5, 0.5, 0.5]], "relaxed_in": "revPBE", "starting_structure": "a measured one from the Crystallography Open Database", "before_relaxation": {"space_group": "Fm-3m", "cell": {"a": 6.045}, "sites": [["Ni", "8c", 0.25, 0.25, 0.25], ["Hf", "4a", 0, 0, 0], ["Ga", "4b", 0.5, 0.5, 0.5]]}}, "measured": ["Measured at an unlisted temperature: a = 6.045 Å (Materials Letters 1, 90, 1983; COD 1523077). The relaxed volume is 4.1% larger."], "notes_on_the_results": {"notes": ["Relaxed Ni₂HfGa: space group Fm-3m, 4 atoms in the primitive cell, 14.37 Å³ per atom, 10.56 g/cm³", "Neighbours: Ni has 4 Ga at 2.65 Å, 4 Hf at 2.65 Å and 6 Ni at 3.06 Å. Hf has 8 Ni at 2.65 Å and 6 Ga at 3.06 Å. Ga has 8 Ni at 2.65 Å and 6 Hf at 3.06 Å.", "Formation energy: −0.528 eV per atom, from ferromagnetic fcc Ni (space group Fm-3m), hcp Hf (space group P6_3/mmc) and α-Ga (space group Cmce).", "Magnetism: no moments. No lower state came from starting with parallel or opposed spins.", "Band gap (revPBE): none, so it is a metal. The density of states at the Fermi level, averaged over about 0.1 eV, is 0.74 per eV per atom."]}, "run_times": {"this_calculation": ["revPBE single point, 15 runs: from 4 s (4 atoms, 8×8×8 k-mesh, spin-polarised, light settings) to 19 s (8 atoms, 256 k-points, spin-polarised, light settings) on 4 vCPUs, summing to 2.0 min.", "revPBE relaxation, 2 runs (4 atoms): 7 s (9×9×9 k-mesh, 6 steps) and 8 s (15×15×15 k-mesh, 4 steps) on 4 vCPUs.", "revPBE single point with band energies (4 atoms, 9×9×9 k-mesh, bands at 132 k-points): 12 s on 4 vCPUs (Intel Xeon).", "Together these used 9.7 vCPU-minutes."]}}